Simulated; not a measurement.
{"formula": "C16H16Cl2N4O6", "space_group": "P-1", "property": "effective masses", "method": {"name": "r²SCAN+rVV10 without spin–orbit coupling or phonons, as the bare bands' conductivity masses, averaged over each edge's carriers at 300 K", "program": "The DFT code and BoltzTraP2 26.3.1"}, "notes": ["A carrier's mass is the harmonic mean over directions.", "The distance to the next band is the least at one k-point, among the states within 0.1 eV of the edge.", "Coordinates of k are in the reciprocal axes of the conventional cell.", "The remaining notes are on the crystal's structure and ground state.", "In a crystal of molecules, the gap in r²SCAN+rVV10 was typically 35 to 45% narrower than by G₀W₀ in our tests."], "values": {"electron_mass_mₑ": 4.3, "electron_masses_by_direction_mₑ": {"at 2° from the normal to the bc plane": 1.9, "at 13° from the normal to the ab plane": 9.3, "at 11° from b": 23}, "electron_density_of_states_mass_mₑ": 4.5, "effective_density_of_conduction_states_at_300_K_per_cm3": 2.4e+20, "conduction_bottom_at": "zone-boundary point k = (0, 0.5, 0)", "distance_to_the_next_conduction_band_eV": 0.21, "hole_mass_mₑ": 4.6, "hole_masses_by_direction_mₑ": {"at 5° from the normal to the bc plane": 1.9, "at 10° from the normal to the ab plane": 8.7, "at 5° from b": 39}, "hole_density_of_states_mass_mₑ": 5.6, "effective_density_of_valence_states_at_300_K_per_cm3": 3.3e+20, "valence_top_at": "Γ", "distance_to_the_next_valence_band_eV": 0.09}, "structure": {"cell": {"a": 6.676, "b": 8.557, "c": 8.869, "alpha": 64.2, "beta": 84.25, "gamma": 89.13}, "sites": [["C", "2i", 0.0906, 0.0908, 0.3438], ["C", "2i", 0.1797, 0.1957, 0.1689], ["C", "2i", 0.1787, 0.9443, 0.4628], ["C", "2i", 0.1972, 0.3748, 0.0985], ["C", "2i", 0.2836, 0.4649, 0.933], ["C", "2i", 0.3212, 0.196, 0.9146], ["C", "2i", 0.3485, 0.3743, 0.8411], ["C", "2i", 0.3876, 0.8911, 0.4289], ["H", "2i", 0.1095, 0.3244, 0.5917], ["H", "2i", 0.1457, 0.4422, 0.1732], ["H", "2i", 0.1918, 0.4786, 0.4197], ["H", "2i", 0.215, -0.0214, 0.1252], ["H", "2i", 0.2978, 0.6056, 0.8752], ["H", "2i", 0.3598, 0.1161, 0.8494], ["H", "2i", 0.4139, 0.4401, 0.7122], ["H", "2i", 0.4269, 0.2931, 0.4917], ["O", "2i", 0.2113, 0.3566, 0.4947], ["O", "2i", 0.4265, 0.7321, 0.532], ["O", "2i", 0.4922, 0.007, 0.6823], ["N", "2i", 0.086, 0.8555, 0.6164], ["N", "2i", 0.2393, 0.1133, 0.0737], ["Cl", "2i", 0.1411, 0.7274, 0.2179]], "relaxed_in": "r²SCAN+rVV10", "starting_structure": "a measured one from the Crystallography Open Database"}, "ground_state": {"method": "r²SCAN+rVV10", "program": "dft", "energy_above_hull_meV_per_atom": 218, "magnetic_order": "none"}, "notes_on_the_results": {"notes": ["The remaining notes are on the crystal's structure and ground state.", "Its volume ends 5% smaller than in the measured structure from which it began. The calculation leaves out thermal and zero-point expansion."], "on_the_method": {"known_error": "We have no test on crystals of molecules or on bands as narrow as its electrons' and holes', whose masses depend strongly on the functional, and whose real carriers often hop as small polarons."}}, "run_times": {"this_property": ["r²SCAN+rVV10 single point with band energies, 6 runs (44 atoms, 36 k-points): from 9 s (bands at 1 k-point) to 41 s (bands at 320 k-points) on 16 vCPUs (AMD EPYC), summing to 2.8 min.", "BoltzTraP2, band interpolation and Boltzmann transport (44 atoms, 7 bands, 538 irreducible k-points): 8 s on 4 vCPUs (AMD EPYC).", "Together these used 45 vCPU-minutes."]}}